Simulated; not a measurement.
{"formula": "MgZr3C", "space_group": "Cmcm", "property": "optical response and colour of a metal", "method": {"name": "r²SCAN", "program": "dft", "known_error": "In our tests on 21 metals, its reflectance near 633 nm missed the measured one by 4 percentage points in the median, but by 19 to 28 in copper, TiN and AuAl₂, and in an earlier test by 38 in VN."}, "notes": ["The spectrum is that of independent particles, without local fields or spin–orbit coupling. The free electrons' damping isn't calculated, but taken as 0.1 eV. The transitions between bands are smeared by 0.1 eV, and their lifetimes, which would smooth peaks and dips, are left out.", "A reflectance is a flat surface's at normal incidence, and the colour is that of its mirror reflection in daylight. They and ε are means over polarisations. The film is free-standing and has that mean ε, and the sunlight is AM1.5G. The sphere is far smaller than the wavelength, and a value for a range is a mean over photon energy.", "The lowest plasmon is taken as the first energy at which ε₁ rises through zero with an ε₂ under 2, or under 5 if that zero is sharp. The strongest peak of energy loss can lie far higher. Over 8 eV ε₁ often grazes zero, so the plasmon can be many eV wide, and another zero could have counted. Its energy hasn't been tested against measurement."], "structure": {"cell": {"a": 3.367, "b": 12.393, "c": 9.31}, "sites": [["Mg", "4c", 0, 0.2553, 0.25], ["Zr", "4c", 0, 0.9685, 0.25], ["Zr", "8f", 0, 0.379, 0.5358], ["C", "4a", 0, 0, 0]], "relaxed_in": "r²SCAN", "starting_structure": "a calculated one from the Alexandria database"}, "values": {"unscreened_plasma_energy_of_free_electrons_eV": 2.87, "least_unscreened_plasma_energy_over_polarisations_eV": 1.91, "polarisation_of_plasmon_and_onset": "along a", "lowest_plasmon_eV": 16.24, "interband_onset_eV": null, "reflectance_percent": {"450 nm": 41, "550 nm": 40, "633 nm": 51, "650 nm": 53}, "permittivity_at_633_nm": {"ε1": -2.2, "ε2": 14}, "interband_ε2": {"0.5 eV": 33, "0.75 eV": 37, "1 eV": 29, "1.25 eV": 24, "1.5 eV": 23, "2 eV": 13, "3 eV": 12, "5 eV": 7.0}, "plasmonic_quality_−ε1/ε2_at_633_nm": 0.16, "colour_CIELAB": {"L*": 71, "a*": 7, "b*": 1, "C*": 7}, "sunlight_absorbed_by_an_opaque_piece_percent": 48, "daylight_through_a_10_nm_film_percent": 37, "width_of_hyperbolic_range_eV": 0.0, "absorption_of_a_small_sphere_in_water_um2_per_um3": {"400 to 700 nm": 18, "700 to 1350 nm": 6.0}, "mean_interband_ε2_from_800_to_2500_nm": 29}, "ground_state": {"method": "r²SCAN", "program": "dft", "energy_above_hull_meV_per_atom": 62, "magnetic_order": "none"}, "notes_on_the_results": {"notes": ["The free electrons' plasma energy is 2.87 eV (4.0 along a, 1.9 along b and 2.2 along c). The plasmon is given for light polarised along a, where the crystal conducts best. That polarisation's ε₁ first rises through zero at 2.12 eV, but with an ε₂ of 8.5 that is too damped to count as a plasmon. The lowest zero that is sharp, or has little loss, is the plasmon at 16.24 eV.", "Up to 8 eV, the mean ε₂ of the transitions between bands has a local peak of 8.7 at 5.8 eV. For light polarised along a, the ε₂ of the transitions between bands is already over 1 at 0.3 eV, the lowest energy that is looked at, so no onset is given. A clear window, in which it stays under 1 just above the plasmon, is looked for only where the plasmon lies under 5 eV.", "At 633 nm, depending on the polarisation, it reflects 49% along a, 52% along b and 52% along c, a contrast of 4 points by the unrounded values.", "The absorption of a small sphere of it in water has no strong, clear peak between 0.5 and 5 eV, but rises to 54 μm² per μm³ by 5 eV. The sphere's plasmon needs ε₁ near −3.5 and a small ε₂.", "From 0.33 eV to 1.70 eV, ε₁ is negative for one polarisation and positive for another, and that is the widest of several such stretches. But to count as hyperbolic it has to be larger in size than ε₂ in both, and no such range is 0.05 eV wide. Within that stretch it comes nearest at 0.55 eV, where ε is −34 + 40i along a, 22 + 27i along b and 19 + 47i along c."]}, "run_times": {"this_property": ["r²SCAN single point with independent-particle optics (10 atoms, 432 k-points, 216-point k-mesh for the optics, 139 bands, k·p interpolation between the k-points): 3.9 min on 4 vCPUs (Intel Xeon)."]}}